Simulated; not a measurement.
{"formula": "La2Pt4AgZn3", "space_group": "P-4m2", "property": "Bader charges", "method": {"name": "r²SCAN, with Bader's analysis of the density", "program": "our DFT code", "known_error": "In our tests on over 100 crystals, our DFT code's and VASP's mean charges of an element differed by 0.01 e in the median, and by about 0.3 e at most, in perchlorates, where our DFT code's match a calculation with all the electrons."}, "notes": ["Sites are numbered by element in the order of the structure's list, and are given only where an element's atoms differ by 0.05 e or more.", "A Bader charge is not an oxidation state: in a salt it's usually smaller, and in an alloy it also counts how the atoms share the space.", "Our own script averages the atoms' charges, and gives any maximum of the density on a bond between two like atoms of a non-metal or metalloid to those atoms.", "Electrons between the atoms, as in an electride, count as an atom's unless the density has a maximum there.", "The values leave out spin–orbit coupling."], "structure": {"cell": {"a": 4.15, "c": 11.334}, "sites": [["La", "2g", 0, 0.5, 0.2448], ["Pt", "1a", 0, 0, 0], ["Pt", "1b", 0.5, 0.5, 0], ["Pt", "2g", 0, 0.5, 0.6543], ["Ag", "1c", 0.5, 0.5, 0.5], ["Zn", "1d", 0, 0, 0.5], ["Zn", "2g", 0, 0.5, 0.8741]], "relaxed_in": "r²SCAN", "starting_structure": "a calculated one from the Alexandria database"}, "values": {"mean_charges_e": {"La": 1.68, "Pt": -1.05, "Ag": -0.11, "Zn": 0.32}, "charges_of_unlike_sites_e": {"Pt1": -0.84, "Pt2": -0.84, "Pt3": -1.27}, "mean_basin_volumes_Å3": {"La": 21.1, "Pt": 23.5, "Ag": 19.0, "Zn": 13.4}}, "ground_state": {"method": "r²SCAN", "program": "our DFT code", "energy_above_hull_meV_per_atom": 55, "magnetic_order": "none"}, "run_times": {"this_property": ["Our DFT code, r²SCAN single point with Bader charges (10 atoms, 432 k-points): 41 s on 4 vCPUs (AMD EPYC)."]}}